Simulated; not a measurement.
{"formula": "Cs2LiCr(CN)6", "space_group": "P2_1/c", "property": "effective masses", "method": {"name": "r²SCAN without spin–orbit coupling or phonons, as the bare bands' conductivity masses, averaged over each edge's carriers at 300 K", "program": "The DFT code and BoltzTraP2 26.3.1"}, "notes": ["A carrier's mass is the harmonic mean over directions.", "The distance to the next band is the least at one k-point, among the states within 0.1 eV of the edge.", "The moments are held in their order, which a real crystal may have lost at 300 K. Another order, even of nearly the same energy, can halve or double a heavy mass.", "Values are capped at 50 mₑ. A heavier mass is only rough, and the interpolation's noise can make it far too light.", "Coordinates of k are in the reciprocal axes of the conventional cell.", "The remaining notes are on the crystal's structure and ground state.", "r²SCAN can choose the wrong magnetic order, or give one to a crystal that really has none."], "caution": "Some of these results are doubtful; see the notes after them.", "structure": {"cell": {"a": 7.513, "b": 7.615, "c": 13.043, "beta": 124.81}, "sites": [["Cs", "4e", 0.2409, 0.0333, 0.7496], ["Li", "2a", 0, 0, 0], ["Cr", "2d", 0.5, 0, 0.5], ["C", "4e", 0.2708, 0.1653, 0.4839], ["C", "4e", 0.344, 0.0033, 0.3104], ["C", "4e", 0.3169, 0.7116, -0.0175], ["N", "4e", 0.1412, 0.2402, 0.9751], ["N", "4e", 0.2534, 0.007, 0.2025], ["N", "4e", 0.211, 0.6686, 0.4712]], "relaxed_in": "r²SCAN", "starting_structure": "a measured one from the Crystallography Open Database"}, "values": {"electron_mass_mₑ": 4.9, "electron_masses_by_direction_mₑ": {"along b": 3.0, "along a": 3.6, "normal to the ab plane": "over 50"}, "electron_density_of_states_mass_mₑ": 4.9, "effective_density_of_conduction_states_at_300_K_per_cm3": 2.8e+20, "conduction_bottom_at": "Γ", "distance_to_the_next_conduction_band_of_its_spin_eV": 0.02, "hole_mass_mₑ": 10, "hole_masses_by_direction_mₑ": {"along b": 6.9, "along a": 7.0, "normal to the ab plane": "over 50"}, "hole_density_of_states_mass_mₑ": 7.7, "effective_density_of_valence_states_at_300_K_per_cm3": 5.4e+20, "valence_top_at": "zone-boundary point k = (0.5, 0.5, 0)", "distance_to_the_next_valence_band_of_its_spin_eV": 0.0}, "ground_state": {"method": "r²SCAN", "program": "dft", "energy_above_hull_meV_per_atom": 160, "magnetic_order": "antiferromagnetic"}, "notes_on_the_results": {"notes": ["Electrons, whose edge lies at Γ: 3.01 mₑ along b, 3.61 along a and over 3600 normal to the ab plane, with a harmonic mean of 4.92. Their density-of-states mass, with all bands and valleys, is 4.94 mₑ. At the edge's own wavevector, the next band of its spin lies 0.11 eV higher. Among the states within 0.1 eV of the edge, that vertical distance falls to about 0.02 eV.", "Holes, whose edge lies at the zone-boundary point k = (0.5, 0.5, 0): 6.87 mₑ along b, 6.99 along a and over 620 normal to the ab plane, with a harmonic mean of 10.3. Their density-of-states mass, with all bands and valleys, is 7.71 mₑ. At the edge's own wavevector, the next band of its spin lies 0.10 eV lower. Among the states within 0.1 eV of the edge, that vertical distance falls to zero.", "The remaining notes are on the crystal's structure and ground state.", "The spins lie 7.5 Å or more apart and hardly couple, so they would be paramagnetic at all but the lowest temperatures.", "Without a U, the gap in r²SCAN of a compound with moments on an open d shell can be several times too narrow."], "on_the_method": {"known_error": "We have no test on magnets or on bands as narrow as its electrons' and holes', whose masses depend strongly on the functional, and whose real carriers often hop as small polarons."}}, "run_times": {"this_property": ["r²SCAN single point with band energies, 5 runs (32 atoms, 72 k-points, spin-polarised): from 68 s (bands at 2 k-points) to 5.5 min (bands at 320 k-points) on 16 vCPUs, summing to 18 min.", "BoltzTraP2, band interpolation and Boltzmann transport (32 atoms, 12 bands, 312 irreducible k-points): 4 s on 4 vCPUs (AMD EPYC).", "Together these used 4.8 vCPU-hours."]}}